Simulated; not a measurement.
{"formula": "CsCuIrS3", "space_group": "P2_1/m", "property": "band gap", "method": {"name": "HSE06, without phonons or spin–orbit coupling, but for the values that name the coupling", "program": "dft", "known_error": "In our tests HSE06 closed several narrow gaps, of up to 0.3 eV, and an optical one of 0.75 eV. A zero can also be false where the real crystal has a lower symmetry."}, "notes": ["The calculation keeps the crystal's symmetry, so it could miss a gap that needs orbitals or charges to order, or atoms to pair."], "structure": {"cell": {"a": 8.483, "b": 3.738, "c": 9.528, "beta": 115.56}, "sites": [["Cs", "2e", 0.2413, 0.25, 0.2601], ["Cu", "2e", 0.0749, 0.25, 0.5933], ["Ir", "2e", 0.6774, 0.25, 0.1469], ["S", "2e", 0.1406, 0.25, 0.853], ["S", "2e", 0.5111, 0.25, 0.8754], ["S", "2e", 0.7781, 0.25, 0.4284]], "relaxed_in": "r²SCAN", "starting_structure": "a calculated one from the Open Quantum Materials Database"}, "values": {"band_gap_eV": 0.0, "band_gap_with_spin_orbit_eV": 0.0}, "ground_state": {"method": "r²SCAN", "program": "dft", "energy_above_hull_meV_per_atom": 37, "band_gap_eV": 0.0, "band_gap_with_spin_orbit_eV": 0.0, "magnetic_order": "none"}, "notes_on_the_results": {"notes": ["When HSE06 is made self-consistent with spin–orbit coupling, there is still no gap."]}, "run_times": {"this_property": ["HSE06 single point with band energies (12 atoms, 70 k-points, bands at 9 k-points): 61 s on 16 vCPUs (Intel Xeon).", "HSE06 single point (12 atoms, 70 k-points): 58 s on 16 vCPUs (Intel Xeon).", "r²SCAN+SOC single point with band energies (12 atoms, 120 k-points, with a search for the band edges over many further k-points): 21 s on 16 vCPUs (Intel Xeon).", "HSE06+SOC single point with band energies (12 atoms, 70 k-points, bands at 3 k-points): 5.0 min on 32 vCPUs (Intel Xeon).", "Together these used 3.3 vCPU-hours."]}}